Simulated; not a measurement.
{"formula": "Ca3LaRhO6", "space_group": "R-3c", "property": "Seebeck coefficient against doping and temperature", "of": {"carriers": "electrons"}, "method": {"name": "Boltzmann equation at a constant relaxation time, on HSE06's bands with spin–orbit coupling, as our own script fitted them to its levels and r²SCAN's", "program": "The DFT code and BoltzTraP2 26.3.1", "known_error": "In our only tests with gaps over 1 eV in r²SCAN, on three oxides and TiCoSb, whose gaps reach 2.2 eV, it fell short of all 14 measured coefficients, typically by a third."}, "notes": ["BoltzTraP2 interpolated the bands from 136 k-points that symmetry leaves distinct, and misses further points near the edges by about 2 meV.", "Each mass is that of one parabolic band with as many electrons and the same conductivity or Seebeck coefficient.", "The values without an axis are for grains of all orientations side by side.", "While one sign of carrier conducts, the coefficient depends on how the relaxation time changes with energy, and not on its length. The second set of values has scattering in proportion to the density of states, which in doped crystals missed measurements by more, nearly always falling short, and sometimes had the wrong sign.", "Doping only moves the Fermi level in the static crystal's bands, which is crude at 10²¹ per cm³. Phonon drag and polarons are left out, and whether the crystal can be so doped or so heated isn't calculated.", "The remaining notes are on the crystal's structure and ground state.", "In our tests on compounds of Rh, Ir, Pd, Pt or Au with oxygen or a halogen, the gap in r²SCAN was typically 30 to 50% narrower than HSE06's, which may itself be too wide."], "caution": "Some of these results are doubtful; see the notes after them.", "values": {"net_doping_per_cm3": [1e+18, 1e+19, 1e+20, 1e+21], "seebeck_coefficient_microvolt_per_K": {"300 K": [-778, -580, -382, -185], "600 K": [-825, -627, -428, -228], "900 K": [-848, -650, -451, -251]}, "seebeck_coefficient_with_scattering_by_density_of_states_microvolt_per_K": {"300 K": [-780, -582, -385, -198], "600 K": [-832, -633, -435, -235], "900 K": [-852, -654, -455, -255]}, "seebeck_coefficient_by_axis_microvolt_per_K": {"a": {"300 K": [-783, -585, -386, -190], "600 K": [-830, -632, -433, -233], "900 K": [-851, -653, -454, -254]}, "c": {"300 K": [-773, -574, -376, -178], "600 K": [-818, -620, -421, -222], "900 K": [-843, -645, -446, -247]}}, "conductivity_over_relaxation_time_1e18_per_ohm_m_s": {"300 K": [0.0082, 0.082, 0.81, 7.6], "600 K": [0.0069, 0.069, 0.69, 6.7], "900 K": [0.0061, 0.061, 0.61, 5.9]}, "conductivity_over_relaxation_time_by_axis_1e18_per_ohm_m_s": {"a": {"300 K": [0.007, 0.07, 0.7, 6.7], "600 K": [0.0062, 0.062, 0.62, 6.0], "900 K": [0.0055, 0.055, 0.55, 5.4]}, "c": {"300 K": [0.01, 0.1, 1.0, 9.6], "600 K": [0.0083, 0.083, 0.83, 7.9], "900 K": [0.0071, 0.071, 0.71, 6.9]}}, "fermi_level_above_the_conduction_band_bottom_eV": {"300 K": [-0.18, -0.12, -0.06, 0.01], "600 K": [-0.4, -0.29, -0.17, -0.04], "900 K": [-0.64, -0.46, -0.28, -0.09]}, "conductivity_mass_in_electron_masses": {"300 K": [3.5, 3.5, 3.5, 3.7], "600 K": [4.1, 4.1, 4.1, 4.2], "900 K": [4.6, 4.6, 4.7, 4.8]}, "seebeck_mass_in_electron_masses": {"300 K": [9.1, 9.1, 9.0, 8.4], "600 K": [6.5, 6.5, 6.5, 6.1], "900 K": [5.2, 5.2, 5.2, 4.9]}, "highest_power_factor_over_relaxation_time_1e10_W_per_m_K2_s": {"300 K": 26, "600 K": 35, "900 K": 37}, "doping_at_that_power_factor_per_cm3": {"300 K": 1e+21, "600 K": 1e+21, "900 K": 1e+21}, "seebeck_coefficient_at_that_power_factor_microvolt_per_K": {"300 K": -185, "600 K": -228, "900 K": -251}, "gap_of_these_bands_eV": 3.79}, "structure": {"cell": {"a": 9.388, "c": 11.453}, "sites": [["Ca", "18e", 0.3717, 0, 0.25], ["La", "6a", 0, 0, 0.25], ["Rh", "6b", 0, 0, 0], ["O", "36f", 0.0356, 0.1974, 0.3973]], "relaxed_in": "r²SCAN", "starting_structure": "a guess, made by putting other elements into a known structure and scaling its cell"}, "ground_state": {"method": "r²SCAN", "program": "dft", "energy_above_hull_meV_per_atom": 104, "magnetic_order": "none"}, "notes_on_the_results": {"notes": ["The bands are r²SCAN's, corrected by a fit to HSE06's own levels at 48 k-points. Near the edges the fit misses a point that is left out of it by about 10 meV, on average.", "The bands have a gap of 3.79 eV, against a gap of 2.31 eV in r²SCAN with spin–orbit coupling. HSE06 places f bands only roughly, so these results would be unreliable if the narrow f bands of La lay near a band edge, which this calculation doesn't tell.", "Within 0.3 eV of their bottom, the conduction bands have minima at a point near k = (0.57, 0.02, 0.35) (one valley), at a point near k = (0.22, 0, 0.07) (one valley, 0.12 eV higher) and at Γ (one valley, 0.18 eV higher). Here k is in the reciprocal axes of the conventional cell. Valleys with a barrier of under 15 meV between them count as one.", "The highest power factor is sought among the dopings of 10¹⁷ to 10²¹ per cm³ that give the coefficient the carriers' own sign, and leave the Fermi level within 0.5 eV of the gap. At 300, 600 and 900 K it is still rising at one of those limits."]}, "run_times": {"this_property": ["r²SCAN+SOC single point with band energies, 6 runs (22 atoms, 32 k-points): from 16 s (bands at 6 k-points) to 87 s (bands at 66 k-points) on 16 vCPUs (Intel Xeon), summing to 4.2 min.", "Gaussian-process model of a hybrid's correction to the bands, 4 runs: 1 to 2 s each on 4 vCPUs (AMD EPYC), summing to 5 s.", "HSE06+SOC single point with band energies, 7 runs (22 atoms, 3×3×3 k-mesh, bands at 6 k-points, light settings): 2.8 to 3.1 min each on 32 vCPUs (Intel Xeon), summing to 21 min.", "BoltzTraP2, band interpolation and Boltzmann transport (22 atoms, 14 bands, 136 irreducible k-points): 3 s on 4 vCPUs (AMD EPYC).", "BoltzTraP2, band interpolation and search for valleys (22 atoms, 14 bands, 136 irreducible k-points): 3 s on 4 vCPUs (AMD EPYC).", "Together these used 12 vCPU-hours."]}}